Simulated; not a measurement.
{"formula": "NaBe2GaF8", "space_group": "C2/m", "property": "orbital make-up of the electronic states", "method": {"name": "r²SCAN, with Löwdin's projections of the states", "program": "our DFT code", "known_error": "In our tests on 61 crystals, our DFT code and VASP agreed within 0.05 eV on a centre and 1 point on a share nine times in ten, but another choice of orbitals often changes a share by 10 to 60% of itself, and typically moves a centre by 0.1 eV, or by 0.3 for an early metal's d and 0.7 for a metal's p."}, "notes": ["Our DFT code projects the states on free atoms' orbitals, made orthogonal by Löwdin's method, and our own script averages over energy, so counts and shares are approximate.", "A shell's centre is the mean energy of the middle 80% of its filled states, over all its element's atoms, and its marks are the means around their 10% and 90% points. Its count includes its share of the bonds, so a formally empty shell has one too.", "What a shell has below the lowest energy that is counted, as in the 2s bands of N, O and F, is left out, so its count can be short.", "Energies are from the valence-band top, and states are counted down to −12 eV, or −17 for Ga 4s. A shell may have gaps between its marks, so its centre is a mean and needn't be a level. Weight in a distant band can pull a mark far out, and the centre too.", "The shares of the highest filled and the lowest empty state are means over any states that are degenerate with them. Those within 0.3 eV can differ, since a flatter band nearby can outweigh that state.", "The remaining notes are on the crystal's structure and ground state.", "The gap of a halide in r²SCAN is typically 25 to 35% too narrow, by our tests."], "caution": "Some of these results are doubtful; see the notes after them.", "values": {"filled_shells": {"Ga 4s": {"electrons_per_atom": 0.4, "centre_eV": -6.66, "lower_mark_eV": -6.9, "upper_mark_eV": -5.7}, "Ga 4p": {"electrons_per_atom": 0.6, "centre_eV": -4.63, "lower_mark_eV": -5.4, "upper_mark_eV": -2.8}, "F 2p": {"electrons_per_atom": 5.6, "centre_eV": -2.49, "lower_mark_eV": -4.9, "upper_mark_eV": -0.6}}, "shares_within_0.3_eV_of_the_valence_band_top_percent": {"F 2p": 98, "the rest": 2}, "shares_within_0.3_eV_of_the_conduction_band_bottom_percent": {"Ga 4s": 35, "F 2p": 9, "Ga 4p": 1, "the rest": 55}, "shares_of_the_highest_filled_state_percent": {"F 2p": 99, "the rest": 1}, "shares_of_the_lowest_empty_state_percent": {"Ga 4s": 34, "F 2p": 7, "the rest": 59}}, "structure": {"cell": {"a": 7.773, "b": 5.231, "c": 6.933, "beta": 89.36}, "sites": [["Na", "2a", 0, 0, 0], ["Be", "4i", 0.3608, 0, 0.2763], ["Ga", "2c", 0, 0, 0.5], ["F", "4i", 0.2372, 0, 0.4576], ["F", "4i", 0.2776, 0, 0.0878], ["F", "8j", 0.0228, 0.2519, 0.6963]], "relaxed_in": "r²SCAN", "starting_structure": "a calculated one from the Alexandria database"}, "ground_state": {"method": "r²SCAN", "program": "our DFT code", "energy_above_hull_meV_per_atom": 39, "magnetic_order": "none"}, "notes_on_the_results": {"notes": ["The rest of the states lies in shells that aren't named, such as most elements' outer s, or in no orbital, as between the atoms. At the conduction-band bottom it is so large that the named shells are a poor description. Most metals' empty p shells aren't projected on, so their neighbours' counts and shares take in part of that weight."]}, "run_times": {"this_property": ["Our DFT code, r²SCAN single point with density of states (12 atoms, 144 k-points, 1,352-point k-mesh for the density of states): 9 s on 16 vCPUs (AMD EPYC)."]}}